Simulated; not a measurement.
{"formula": "FeNiIr6", "space_group": "P4/mmm", "property": "magnetic ground state among collinear orders", "method": {"name": "r²SCAN", "program": "dft", "known_error": "On metals of V to Ni other than oxides and halides in our tests, it told rightly whether a magnet has a net moment or is an antiferromagnet in 82 of 96, made strong magnets' net moments 14% too large on average, and gave moments to 13 of 22 that have no magnetic order. Its competing phases and elements may have used any of our builds. Put on one zero, their energies agreed within 0.13 meV per atom in nine of ten, but about one magnetic run in fifty ended in another state."}, "notes": ["The moments are spins alone, and a site's is that within a sphere whose radius is about 0.4 of its atom's shortest bond.", "A label such as Ir1 counts that element's sites, in the structure's order.", "The values with spin–orbit coupling rest on a further run, with no atom moved and the spins started along c. All the others leave it out.", "Moments that are too large can reverse the polarisation's sign, as they do in iron.", "r²SCAN puts the magnetic metals Cr, Fe and Co too low in energy beside many of their compounds, so one that has been made can seem unstable, most of all where that element is among its competing phases.", "In our tests r²SCAN made most magnetic metals' net moments too large, a few by over half. A weak moment can be several times too large, and even a large one may not be real."], "caution": "Some of these results are doubtful; see the notes after them.", "structure": {"cell": {"a": 3.792, "c": 7.587}, "sites": [["Fe", "1a", 0, 0, 0], ["Ni", "1b", 0, 0, 0.5], ["Ir", "1c", 0.5, 0.5, 0], ["Ir", "1d", 0.5, 0.5, 0.5], ["Ir", "4i", 0, 0.5, 0.2509]], "relaxed_in": "r²SCAN", "starting_structure": "a calculated one from the Alexandria database"}, "values": {"magnetic_order": "ferrimagnetic", "kind_of_order_is_decided_in_this_method": true, "net_moment_μB_per_formula_unit": 2.26, "magnetisation_T": 0.24, "site_moments_μB": {"Fe": [3.2, -3.16], "Ni": 0.89, "Ir1": 0.11, "Ir2": 0.32, "Ir3": [0.28, 0.23]}, "spin_polarisation_at_fermi_level_percent": -22, "with_spin_orbit": {"sizes_of_spin_moments_μB": {"Fe": 3.16, "Ni": 0.78, "Ir": {"from": 0.09, "to": 0.28}}, "net_spin_moment_μB_per_formula_unit": 1.94}, "without_it_on_the_same_k_points": {"sizes_of_spin_moments_μB": {"Fe": 3.18, "Ni": 0.88, "Ir": {"from": 0.09, "to": 0.32}}, "net_spin_moment_μB_per_formula_unit": 2.2}, "list_of_orders": [{"order": "the ground state's order (spins opposed in half of the Fe–Fe pairs at 3.80 Å and all at 7.58 Å)", "energy_meV_per_magnetic_atom": -30}, {"order": "spins opposed in half of the Fe–Fe pairs at 3.80 Å and none at 7.58 Å", "energy_meV_per_magnetic_atom": -13.5}, {"order": "parallel spins", "energy_meV_per_magnetic_atom": 0}, {"order": "spins opposed in none of the Fe–Fe pairs at 3.80 Å and all at 7.58 Å", "energy_meV_per_magnetic_atom": 22}, {"order": "spins opposed in all of the Fe–Fe pairs at 3.80 Å and none at 7.58 Å", "energy_meV_per_magnetic_atom": 34}]}, "ground_state": {"method": "r²SCAN", "program": "dft", "energy_above_hull_meV_per_atom": 77}, "notes_on_the_results": {"notes": ["By their coarse meshes of k-points, the list's energies can be several meV off.", "The polarisation is averaged over about 0.1 eV, and is negative since it favours the minority spin.", "Spins are opposed in half of the Fe–Fe pairs at 3.79 Å and in none of the Ni–Ni pairs at 3.79 Å.", "This is the lowest state found from eight collinear starts. The list's distances and energies, per Fe or Ni atom, are from rougher runs with fewer k-points, on the structure relaxed from parallel spins. With the two compared states relaxed and with the full k-points, this state lies 25 meV per Fe or Ni atom below parallel spins. The list leaves out further states, from +27 up.", "In its magnetic order, a distortion shifts atoms by up to 0.02 Å, which is averaged out in the structure that is given."]}}